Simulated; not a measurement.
{"formula": "Hf(Se2O5)(SeO4)", "space_group": "Cc", "property": "effective masses", "method": {"name": "r²SCAN without spin–orbit coupling or phonons, as the bare bands' conductivity masses, averaged over each edge's carriers at 300 K", "program": "The DFT code and BoltzTraP2 26.3.1"}, "notes": ["A carrier's mass is the harmonic mean over directions.", "The distance to the next band is the least at one k-point, among the states within 0.1 eV of the edge.", "Coordinates of k are in the reciprocal axes of the conventional cell.", "The remaining notes are on the crystal's structure and ground state.", "The gap in r²SCAN is typically 20 to 30% too narrow, by our tests."], "caution": "Some of these results are doubtful; see the notes after them.", "structure": {"cell": {"a": 13.9, "b": 6.809, "c": 10.064, "beta": 119.7}, "sites": [["Hf", "4a", 0, 0.1999, 0], ["Se", "4a", 0.1212, 0.4857, 0.8126], ["Se", "4a", 0.2649, 0.0039, 0.2997], ["Se", "4a", 0.3475, 0.393, 0.7044], ["O", "4a", 0.0416, 0.4636, 0.1261], ["O", "4a", 0.049, 0.327, 0.8553], ["O", "4a", 0.1513, 0.0713, 0.1373], ["O", "4a", 0.1516, 0.3166, 0.4139], ["O", "4a", 0.2291, 0.3655, 0.8347], ["O", "4a", 0.3367, 0.1293, 0.718], ["O", "4a", 0.3434, 0.2042, 0.3321], ["O", "4a", 0.4278, 0.3781, 0.6239], ["O", "4a", 0.449, 0.4395, 0.8841]], "relaxed_in": "r²SCAN", "starting_structure": "a calculated one from the Alexandria database"}, "values": {"electron_mass_mₑ": 5.1, "electron_masses_by_direction_mₑ": {"at 3° from a": 4.0, "along b": 4.0, "at 3° from the normal to the ab plane": 11}, "electron_density_of_states_mass_mₑ": 8.1, "effective_density_of_conduction_states_at_300_K_per_cm3": 5.8e+20, "conduction_bottom_at": "zone-boundary point k = (0.5, 0.5, −0.5)", "distance_to_the_next_conduction_band_eV": 0.0, "hole_mass_mₑ": 6.4, "hole_masses_by_direction_mₑ": {"at 2° from a": 3.6, "along b": 8.9, "at 2° from the normal to the ab plane": 12}, "hole_density_of_states_mass_mₑ": 12, "effective_density_of_valence_states_at_300_K_per_cm3": 1.1e+21, "valence_top_at": "Γ", "distance_to_the_next_valence_band_eV": 0.0}, "ground_state": {"method": "r²SCAN", "program": "dft", "energy_above_hull_meV_per_atom": 28, "magnetic_order": "none"}, "notes_on_the_results": {"on_the_method": {"known_error": "We have no test on bands as narrow as its electrons' and holes', whose masses depend strongly on the functional, and whose real carriers often hop as small polarons."}}, "run_times": {"this_property": ["r²SCAN single point with band energies, 5 runs (26 atoms, 30 k-points): from 22 s (bands at 44 k-points) to 1.9 min (bands at 320 k-points) on 16 vCPUs (AMD EPYC), summing to 6.5 min.", "BoltzTraP2, band interpolation and Boltzmann transport (26 atoms, 8 bands, 454 irreducible k-points): 5 s on 4 vCPUs (AMD EPYC).", "Together these used 1.7 vCPU-hours."]}}